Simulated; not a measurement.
{"material": "amorphous SiO₂/largely crystalline HfO₂ with an oxide layer of C, at 10.9×10¹⁴ cations/cm²", "family": "thinner and thicker dipole layers between amorphous silica and largely crystalline hafnia", "design": {"dopant": "C", "codopant": null, "share": 50, "cations": 12}, "added_cations_1e14_per_cm2": {"C": 10.88}, "method": "Learned potentials made this structure. NEP89 quenched the two films, and PET-MAD relaxed them, and then, with every mass set to 25 u, melted the middle of the stack at 5000 K, held it at 3200 K for 4.5 ps, cooled it to 1400 K in 9 ps and then to 100 K, and relaxed it. r²SCAN at 500 eV (PAW, Γ point, dipole correction) then relaxed it for up to 12 steps, towards 0.12 eV/Å. Atoms tagged 0 stayed where the potentials put them, and those tagged 2 moved as one body. The undoped stacks' and crystalline oxides' values were calculated beforehand in the DFT code, with the same PAW files. A threshold shift is the vacuum step of a blank, which is the same stack with a layer of HfO₂, less this stack's. In trials with C alone, at eight cations a cell, no chain of bonds joined the silica to the hafnia in 12 of 16 cells. The shift of such a cell is that of two separate faces with the oxide between them, and not of a bonded gate stack. About half of the carbon was free CO₂. The blank's layer has as many cations as this one. What HSE06 adds to the blank is taken from a blank with eight. No cell was tested for whether bonds still join the silica to the hafnia.", "check_against_measurements": "At this dose the method failed its check. With La, Al and Y, mean shifts from the blank were 0.37 V off, where predicting no shift gives 0.29, though the three came out in the measured order. From the stack with no layer, which wasn't the check's zero, they were 0.20 V off. The measured values were interpolated or scaled from other doses, and the other elements and quantities are unchecked at this one. No measured shift was compared for C.", "limits": "There is no silicon channel, gate metal or fixed charge, and the layer was put at the interface by hand. The potentials have no explicit long-range electrostatics. PET-MAD's energies favour large dipoles more than r²SCAN's do, so it probably exaggerates differences between layers. The slab's free faces can set its gap. The melt's height is fixed by an assumed volume for each oxide, which the added thickness mostly repeats.", "note": "This is one small glass. Its step scatters from glass to glass by 0.6 to 1.2 V, depending on the layer, so only the mean of many is a prediction. A state's shares are as the DFT code divides it among the atoms, and another division would give other shares.", "zero_of_the_shifts": "The blank only adds HfO₂ to HfO₂, which should shift nothing, yet its vacuum step lies 0.41 ± 0.05 V from that of the stack with no layer, for an unknown cause. So the zero of these shifts is unsure by about that much, and those from the blank were mostly more negative than the measured ones.", "r2SCAN": {"vacuum_step_hafnia_less_silica_eV": 0.822, "slab_gap_eV": 3.161, "highest_filled_state_shares": {"O": 0.95, "Si": 0.0, "Hf": 0.05, "C": 0.0}, "lowest_empty_state_shares": {"O": 0.71, "Si": 0.24, "Hf": 0.0, "C": 0.06}, "threshold_shift_V": -2.893, "largest_force_left_eV_per_angstrom": 2.521, "dopants": {"C": {"effective_coordination_number": 2.0, "oxygen_bond_angstrom": 1.154, "share_of_its_oxygens_on_Si": 0.0, "share_of_its_oxygens_on_Hf": 0.17}}, "Si_O_Si_bridges": 48, "oxygens_on_one_Si": 0, "O_O_bonds": 0}, "structure_from_the_learned_potentials": {"cell_angstrom": [10.5, 10.5, 32.0], "elements": "O O O Si O O Si Si O O O O O O Si O O Si Si O O O Si O O Si Si Si Si O O O Si Si O O O O O O O O O Si O Si O O O O O O Si Si Si O Si O Si O Si O O Si O Si Si O O O O O O O Hf Hf O O O Hf O O O Hf O Hf Hf O O O O Hf O Hf O O Hf O Hf O Hf O O Hf O Hf O O O O O O Hf O O O O Hf Hf Hf O O O O O Hf O Hf O O O Hf Hf Hf O O Hf O Hf O O O O O C O C O O O O O O O O O O C O C C O O O C C O C O O O O O C C O O O C C", "tags": "010101000100110001111001111100000010100001110011001100111000000011110011212111122111122221111111211112222122122221112211222111121211211221221121111111111111111111111111111111111111", "positions_angstrom": [[1.491, 1.993, 8.625], [2.284, 4.138, 10.025], [9.067, 2.102, 5.119], [4.644, 9.289, 11.552], [9.126, 8.83, 7.276], [2.686, 5.711, 12.07], [10.117, 4.784, 8.001], [3.852, 3.66, 6.288], [1.049, 8.034, 7.343], [4.727, 8.822, 9.998], [8.272, 7.332, 5.276], [5.706, 0.946, 7.846], [7.38, 2.144, 9.563], [0.375, 10.098, 8.879], [5.2, 6.271, 6.902], [8.322, 10.027, 5.081], [3.523, 3.583, 7.848], [0.72, 0.971, 9.636], [2.138, 4.227, 11.63], [0.552, 4.242, 11.99], [8.822, 8.824, 11.526], [2.605, 4.09, 5.376], [10.39, 8.672, 8.279], [1.688, 0.744, 10.938], [9.262, 6.18, 11.541], [8.445, 2.073, 10.792], [7.586, 9.854, 11.217], [9.724, 4.667, 11.161], [1.323, 4.971, 5.75], [8.034, 4.657, 5.473], [4.728, 7.453, 5.896], [4.507, 6.543, 8.35], [7.152, 0.854, 8.597], [3.943, 8.838, 6.192], [2.608, 7.371, 9.923], [4.949, 4.838, 6.198], [10.044, 4.676, 9.578], [9.481, 3.463, 7.296], [6.614, 1.457, 5.4], [8.233, 0.871, 7.378], [0.058, 4.29, 5.01], [7.355, 10.059, 9.594], [2.837, 2.838, 12.218], [3.846, 7.883, 9.006], [1.112, 4.947, 7.378], [1.286, 8.006, 5.731], [9.88, 1.665, 10.178], [3.759, 1.989, 9.933], [4.82, 10.1, 5.766], [6.773, 6.34, 7.164], [8.588, 3.541, 11.479], [10.064, 7.71, 9.532], [9.26, 3.594, 5.679], [5.319, 1.043, 6.256], [2.76, 2.933, 9.059], [3.588, 8.212, 12.232], [3.112, 1.453, 11.325], [9.29, 6.03, 7.361], [9.034, 8.709, 5.652], [0.013, 8.662, 5.002], [8.076, 6.075, 6.28], [2.578, 8.879, 5.342], [1.52, 6.485, 5.253], [8.101, 0.973, 5.755], [6.232, 9.31, 11.965], [2.429, 7.253, 11.543], [9.887, 7.642, 11.142], [0.882, 7.731, 11.832], [3.565, 8.89, 7.771], [4.25, 2.17, 5.86], [4.084, 0.294, 11.901], [7.964, 0.854, 11.778], [6.966, 5.353, 26.291], [2.483, 3.685, 23.012], [4.254, 5.59, 26.391], [4.729, 8.882, 22.592], [3.599, 7.686, 21.452], [3.424, 9.299, 24.205], [3.654, 8.522, 15.966], [4.371, 1.687, 26.43], [8.278, 0.238, 26.433], [0.237, 7.152, 23.188], [10.166, 3.528, 22.324], [9.31, 5.454, 22.61], [9.64, 9.483, 18.031], [7.036, 7.28, 25.605], [1.472, 3.546, 24.822], [5.332, 7.303, 26.824], [0.052, 3.47, 26.41], [8.084, 2.068, 21.184], [5.964, 0.232, 22.904], [1.71, 6.953, 21.674], [8.041, 5.165, 20.952], [1.769, 0.08, 21.402], [8.36, 1.279, 24.06], [7.229, 3.767, 18.667], [9.628, 9.06, 26.226], [2.629, 6.439, 23.452], [4.21, 5.445, 22.498], [1.424, 7.884, 15.899], [1.442, 3.707, 21.265], [8.094, 8.038, 26.998], [8.381, 6.163, 24.46], [9.244, 5.09, 25.985], [5.761, 1.937, 24.998], [6.772, 3.635, 21.389], [2.785, 2.096, 25.349], [4.964, 5.377, 24.576], [0.398, 10.353, 23.048], [2.4, 5.002, 25.828], [3.049, 10.479, 26.59], [8.553, 8.994, 24.516], [6.456, 3.858, 24.843], [0.327, 5.562, 21.14], [7.627, 4.043, 23.214], [2.889, 2.337, 20.695], [10.327, 6.75, 26.471], [4.244, 8.917, 26.06], [6.846, 0.319, 21.106], [9.637, 8.783, 22.727], [4.701, 3.637, 26.905], [5.562, 10.498, 26.551], [8.089, 3.277, 25.889], [3.851, 10.338, 21.351], [5.707, 6.972, 22.689], [6.744, 6.867, 20.982], [5.176, 3.534, 22.795], [9.455, 1.782, 25.767], [4.579, 10.399, 18.339], [0.276, 0.332, 26.378], [6.911, 7.499, 16.19], [9.626, 1.575, 22.437], [6.898, 0.097, 24.925], [4.086, 1.882, 22.116], [2.553, 0.966, 23.084], [2.947, 7.33, 26.286], [1.758, 0.2, 24.857], [8.456, 7.364, 21.926], [1.364, 6.808, 25.079], [5.869, 8.751, 24.657], [0.343, 1.908, 24.294], [0.088, 5.035, 24.409], [0.906, 8.776, 25.194], [6.238, 8.885, 20.927], [4.096, 7.14, 18.803], [8.522, 10.011, 15.242], [0.278, 2.854, 18.322], [8.685, 10.213, 21.667], [7.702, 10.454, 18.843], [5.516, 5.217, 20.852], [10.102, 2.112, 17.758], [0.878, 8.755, 21.135], [9.393, 8.051, 14.359], [5.252, 7.165, 18.925], [8.053, 7.135, 18.932], [10.051, 6.175, 18.265], [4.986, 1.615, 14.834], [2.537, 8.201, 15.92], [5.573, 5.614, 16.376], [8.955, 9.029, 14.795], [7.118, 2.945, 17.851], [2.96, 7.141, 18.604], [2.344, 10.445, 18.957], [10.435, 3.018, 14.668], [9.063, 6.639, 18.61], [8.68, 9.97, 18.43], [6.643, 3.136, 14.267], [6.243, 6.555, 16.258], [7.026, 2.127, 17.045], [5.901, 5.012, 11.633], [0.516, 1.546, 20.912], [9.408, 4.925, 15.5], [2.788, 5.246, 21.004], [3.477, 10.432, 18.665], [6.284, 5.556, 12.582], [5.65, 1.932, 20.712], [0.945, 3.629, 18.878], [6.654, 6.111, 13.53], [9.916, 3.974, 15.065], [5.814, 2.371, 14.545]]}, "structure_after_r2SCAN": {"cell_angstrom": [10.5, 10.5, 32.0], "elements": "O O O Si O O Si Si O O O O O O Si O O Si Si O O O Si O O Si Si Si Si O O O Si Si O O O O O O O O O Si O Si O O O O O O Si Si Si O Si O Si O Si O O Si O Si Si O O O O O O O Hf Hf O O O Hf O O O Hf O Hf Hf O O O O Hf O Hf O O Hf O Hf O Hf O O Hf O Hf O O O O O O Hf O O O O Hf Hf Hf O O O O O Hf O Hf O O O Hf Hf Hf O O Hf O Hf O O O O O C O C O O O O O O O O O O C O C C O O O C C O C O O O O O C C O O O C C", "tags": "010101000100110001111001111100000010100001110011001100111000000011110011212111122111122221111111211112222122122221112211222111121211211221221121111111111111111111111111111111111111", "positions_angstrom": [[1.491, 1.993, 8.625], [2.272, 4.136, 10.025], [9.067, 2.102, 5.119], [4.642, 9.297, 11.543], [9.126, 8.83, 7.276], [2.686, 5.708, 12.052], [10.117, 4.784, 8.001], [3.852, 3.66, 6.288], [1.049, 8.034, 7.343], [4.727, 8.828, 9.99], [8.272, 7.332, 5.276], [5.706, 0.946, 7.846], [7.375, 2.147, 9.558], [0.37, 10.1, 8.875], [5.2, 6.271, 6.902], [8.322, 10.027, 5.081], [3.523, 3.583, 7.848], [0.711, 0.973, 9.632], [2.119, 4.225, 11.63], [0.535, 4.245, 11.991], [8.817, 8.824, 11.548], [2.605, 4.09, 5.376], [10.39, 8.672, 8.279], [1.679, 0.741, 10.929], [9.24, 6.182, 11.521], [8.438, 2.076, 10.79], [7.587, 9.857, 11.221], [9.71, 4.674, 11.16], [1.323, 4.971, 5.75], [8.034, 4.657, 5.473], [4.728, 7.453, 5.896], [4.507, 6.543, 8.35], [7.152, 0.854, 8.597], [3.943, 8.838, 6.192], [2.607, 7.376, 9.923], [4.949, 4.838, 6.198], [10.043, 4.672, 9.578], [9.481, 3.463, 7.296], [6.614, 1.457, 5.4], [8.233, 0.871, 7.378], [0.058, 4.29, 5.01], [7.359, 10.061, 9.594], [2.804, 2.834, 12.223], [3.842, 7.884, 9.004], [1.112, 4.947, 7.378], [1.286, 8.006, 5.731], [9.874, 1.675, 10.172], [3.749, 1.991, 9.942], [4.82, 10.1, 5.766], [6.773, 6.34, 7.164], [8.572, 3.548, 11.47], [10.05, 7.72, 9.531], [9.26, 3.594, 5.679], [5.319, 1.043, 6.256], [2.756, 2.934, 9.06], [3.588, 8.214, 12.212], [3.096, 1.454, 11.33], [9.29, 6.03, 7.361], [9.034, 8.709, 5.652], [0.013, 8.662, 5.002], [8.076, 6.075, 6.28], [2.578, 8.879, 5.342], [1.52, 6.485, 5.253], [8.101, 0.973, 5.755], [6.225, 9.322, 11.961], [2.419, 7.252, 11.544], [9.874, 7.641, 11.141], [0.873, 7.726, 11.816], [3.565, 8.89, 7.771], [4.25, 2.17, 5.86], [4.063, 0.291, 11.907], [7.965, 0.856, 11.773], [7.613, 5.314, 26.166], [3.142, 3.718, 22.844], [4.901, 5.551, 26.266], [5.279, 8.998, 22.442], [3.686, 8.329, 21.365], [4.069, 9.318, 24.094], [4.339, 7.991, 15.491], [5.017, 1.648, 26.305], [8.925, 0.199, 26.308], [0.795, 7.118, 23.08], [10.815, 3.465, 22.12], [9.904, 5.397, 22.486], [10.337, 9.575, 18.077], [7.682, 7.241, 25.479], [2.118, 3.507, 24.697], [5.979, 7.264, 26.699], [0.698, 3.431, 26.285], [8.743, 2.032, 21.063], [6.627, 0.176, 22.771], [2.212, 6.988, 21.574], [8.638, 5.145, 20.748], [2.437, -0.194, 21.317], [9.031, 1.237, 23.919], [7.573, 3.842, 18.434], [10.275, 9.022, 26.101], [3.246, 6.461, 23.297], [4.763, 5.299, 22.434], [2.124, 7.595, 14.974], [2.063, 3.778, 21.087], [8.741, 7.999, 26.872], [9.028, 6.124, 24.335], [9.891, 5.051, 25.86], [6.408, 1.898, 24.872], [7.429, 3.597, 21.283], [3.431, 2.058, 25.224], [5.611, 5.338, 24.451], [1.052, 10.218, 22.951], [3.046, 4.964, 25.703], [3.695, 10.44, 26.465], [9.2, 8.955, 24.39], [7.103, 3.82, 24.718], [0.883, 5.564, 20.975], [8.282, 4.041, 23.08], [3.592, 2.659, 20.44], [10.974, 6.711, 26.345], [4.89, 8.878, 25.935], [7.437, 0.323, 20.965], [10.167, 8.737, 22.545], [5.348, 3.598, 26.78], [6.209, 10.459, 26.426], [8.736, 3.238, 25.764], [4.582, 10.553, 21.1], [5.955, 7.049, 22.411], [7.268, 6.843, 20.889], [5.831, 3.457, 22.731], [10.102, 1.743, 25.642], [5.223, 10.372, 18.254], [0.923, 0.293, 26.253], [7.26, 6.706, 16.086], [10.33, 1.488, 22.28], [7.545, 0.058, 24.8], [4.627, 1.966, 21.88], [3.187, 0.923, 22.898], [3.594, 7.291, 26.161], [2.404, 0.162, 24.732], [8.889, 7.279, 21.931], [2.01, 6.769, 24.954], [6.515, 8.712, 24.532], [1.0, 1.87, 24.145], [0.724, 4.969, 24.253], [1.552, 8.738, 25.068], [6.798, 8.858, 20.74], [4.339, 7.128, 18.713], [8.552, 9.438, 15.25], [0.566, 2.9, 18.29], [9.273, 10.191, 21.497], [8.315, 10.501, 18.687], [6.107, 5.144, 20.815], [10.238, 2.308, 17.772], [1.176, 8.666, 20.937], [9.506, 7.56, 14.29], [5.489, 7.039, 18.852], [8.503, 7.145, 18.803], [10.196, 5.771, 18.043], [4.24, 1.417, 15.358], [3.232, 7.796, 15.234], [5.55, 5.171, 16.219], [9.023, 8.497, 14.767], [7.186, 2.996, 17.764], [3.206, 7.241, 18.508], [2.996, 10.37, 18.899], [9.9, 2.196, 14.299], [9.359, 6.422, 18.47], [9.342, 10.036, 18.397], [5.766, 2.686, 14.169], [6.398, 5.947, 16.137], [6.836, 2.17, 17.069], [5.687, 4.481, 11.458], [1.288, 1.355, 20.813], [9.028, 4.018, 15.431], [3.392, 5.429, 20.876], [4.141, 10.4, 18.649], [6.029, 5.113, 12.365], [6.309, 1.983, 20.556], [1.404, 3.537, 18.757], [6.359, 5.76, 13.267], [9.46, 3.107, 14.863], [5.003, 2.053, 14.772]]}, "run_times": ["melt and quench of 2 cells with the learned potential PET-MAD, 64 runs (180 atoms): 2,877 to 6,051 s each on 4 vCPUs (AMD EPYC, Intel Xeon).", "r²SCAN relaxation, 117 runs (180 atoms): 285 to 1,718 s each on 16 vCPUs (AMD EPYC, Intel Xeon).", "HSE06 single point, 3 runs (180 atoms): 545 to 676 s each on 16 vCPUs (AMD EPYC).", "r²SCAN relaxation, 4 runs (180 atoms): 902 to 1,943 s each on 16 vCPUs (AMD EPYC, Intel Xeon)."]}